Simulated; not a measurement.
{"series": "Wet etching by H₂SO₅, as an oxidant, with 3 further water molecules: Si–H, with H or SiH₃ on the centre", "what_changes": "the number of SiH₃ groups on the centre", "about": "These values are gathered from the members' own records, and the series may have further members that aren't given here. A pair of members is compared in the methods that have both. The methods disagree on it if two put it in opposite orders, each by more than any stated margin, and it's otherwise too close to tell if one is within that margin. Signs are counted likewise. A percentage is null where the mean size is within the margin. Agreement between methods doesn't show that they're right.", "quantities": [{"quantity": "the free-energy barrier at 25 °C, in kJ/mol, as the largest rise from the separate reactants, their complex or an intermediate", "methods_and_checks": ["Each cluster is a free molecule, whose name gives the bond that breaks after a dash, or as atoms 1 and 2 of its SMILES, and one step's rate isn't a film's etch rate. The functionals' values are def2-TZVPD single points by PySCF 2.15.1, in SMD water unless another continuum is named, on B3LYP-D4's structures, which a learned potential proposed, and with B3LYP-D4's vibrations. Any CCSD(T) is Psi4 1.11's DLPNO, with MP2's correction to the basis limit and ωB97M-V's solvation. The separate reactants are the cluster alone, and the etchant with its waters, each at 1 mol/L but for water, which is pure. Every method's barrier is along the path whose top is the lowest found by ωB97M-V, though it may start from a minimum beside that path, and every method's highest free energy is on that same path, which needn't be the lowest by the other methods. These calculations missed their check against measurements. ωB97M-V's barriers are 13 kJ/mol (17%) off on average for molecules in water, and order 49 of 53 clearly different pairs rightly, but its differences are about as far off as the measured ones are large. Against films' etch rates it's 27 kJ/mol (30%) off for Si, Ge and their compounds, and 44 (54%) too low for metals' oxides. It orders only 24 of 35 clear pairs of films rightly, and wrongly makes nitride faster than silica in dilute HF, and Ge slower than Si in H₂O₂.", "In our oxidations by peroxides, ωB97M-V is on average 14 kJ/mol (about 12% of the barrier) above CCSD(T) at 100 highest saddles whose O–O is over 1.7 Å, by up to 49, but on average level with it at 292 shorter ones. So a barrier with a long O–O is probably too high, and its choice between two mechanisms with unlike O–O lengths is unreliable.", "The products' complex is the lowest oxidised form that was found, which may lie further steps beyond the last saddle.", "The etchant's parts start together, and the cost of bringing them together from a dilute bath is left out."], "members": [{"member": "SiH₃–H", "note": "Oxidation in one step. Its zero leaves out the coming together of HSO₅⁻ and H₃O⁺ from a dilute bath, whose free energy is +20 kJ/mol by ωB97M-V at 1 mol/L, from three waters round each. Its record lists a doubt.", "ωB97M-V": 154.0, "PBE0-D3(BJ)": 122.3, "r²SCAN-D4": 88.0, "LC-ωPBE-D3(BJ)": 174.5, "CCSD(T)": 126.2, "ωB97M-V in C-PCM": 160.2}, {"member": "SiH₂(SiH₃)–H", "note": "Oxidation in one step. Its zero leaves out the coming together of HSO₅⁻ and H₃O⁺ from a dilute bath, whose free energy is +20 kJ/mol by ωB97M-V at 1 mol/L, from three waters round each. Its record lists a doubt.", "ωB97M-V": 143.1, "PBE0-D3(BJ)": 112.0, "r²SCAN-D4": 77.5, "LC-ωPBE-D3(BJ)": 161.7, "CCSD(T)": 114.5, "ωB97M-V in C-PCM": 144.7}, {"member": "SiH(SiH₃)₂–H", "note": "Oxidation in one step. Its zero leaves out the coming together of HSO₅⁻ and H₃O⁺ from a dilute bath, whose free energy is +20 kJ/mol by ωB97M-V at 1 mol/L, from three waters round each. Its record lists a doubt.", "ωB97M-V": 144.9, "PBE0-D3(BJ)": 113.6, "r²SCAN-D4": 80.5, "LC-ωPBE-D3(BJ)": 163.7, "ωB97M-V in C-PCM": 153.8}, {"member": "Si(SiH₃)₃–H", "note": "Oxidation in one step. Its zero leaves out the coming together of HSO₅⁻ and H₃O⁺ from a dilute bath, whose free energy is +20 kJ/mol by ωB97M-V at 1 mol/L, from three waters round each. Its record lists a doubt.", "ωB97M-V": 139.4, "PBE0-D3(BJ)": 108.4, "r²SCAN-D4": 75.8, "LC-ωPBE-D3(BJ)": 157.3, "ωB97M-V in C-PCM": 148.9}], "agreement": {"margin": 4.0, "all methods": {"on_each_member's_sign": {"agree": 4, "disagree": 0}, "on_each_pair's_order": {"agree": 4, "disagree": 1, "too_close_to_tell": 1}}, "PBE0-D3(BJ) against ωB97M-V": {"on_each_member's_sign": {"agree": 4, "disagree": 0}, "on_each_pair's_order": {"agree": 4, "disagree": 0, "too_close_to_tell": 2}, "mean_difference": -31.3, "mean_absolute_difference_as_percent_of_the_mean_size": 21.5, "mean_absolute_difference_in_changes_between_members_as_percent_of_their_mean_size": 5.0}, "r²SCAN-D4 against ωB97M-V": {"on_each_member's_sign": {"agree": 4, "disagree": 0}, "on_each_pair's_order": {"agree": 4, "disagree": 0, "too_close_to_tell": 2}, "mean_difference": -64.9, "mean_absolute_difference_as_percent_of_the_mean_size": 44.7, "mean_absolute_difference_in_changes_between_members_as_percent_of_their_mean_size": 18.4}, "LC-ωPBE-D3(BJ) against ωB97M-V": {"on_each_member's_sign": {"agree": 4, "disagree": 0}, "on_each_pair's_order": {"agree": 4, "disagree": 0, "too_close_to_tell": 2}, "mean_difference": 18.9, "mean_absolute_difference_as_percent_of_the_mean_size": 13.0, "mean_absolute_difference_in_changes_between_members_as_percent_of_their_mean_size": 17.5}, "ωB97M-V in C-PCM against ωB97M-V": {"on_each_member's_sign": {"agree": 4, "disagree": 0}, "on_each_pair's_order": {"agree": 4, "disagree": 0, "too_close_to_tell": 2}, "mean_difference": 6.55, "mean_absolute_difference_as_percent_of_the_mean_size": 4.5, "mean_absolute_difference_in_changes_between_members_as_percent_of_their_mean_size": 57.9}, "CCSD(T) against ωB97M-V": {"on_each_member's_sign": {"agree": 2, "disagree": 0}, "on_each_pair's_order": {"agree": 1, "disagree": 0}, "mean_difference": -28.2, "mean_absolute_difference_as_percent_of_the_mean_size": 19.0, "mean_absolute_difference_in_changes_between_members_as_percent_of_their_mean_size": 7.3}}}, {"quantity": "the path's highest free energy above the separate reactants at 25 °C, in kJ/mol", "methods_and_checks": ["Each cluster is a free molecule, whose name gives the bond that breaks after a dash, or as atoms 1 and 2 of its SMILES, and one step's rate isn't a film's etch rate. The functionals' values are def2-TZVPD single points by PySCF 2.15.1, in SMD water unless another continuum is named, on B3LYP-D4's structures, which a learned potential proposed, and with B3LYP-D4's vibrations. Any CCSD(T) is Psi4 1.11's DLPNO, with MP2's correction to the basis limit and ωB97M-V's solvation. The separate reactants are the cluster alone, and the etchant with its waters, each at 1 mol/L but for water, which is pure. Every method's barrier is along the path whose top is the lowest found by ωB97M-V, though it may start from a minimum beside that path, and every method's highest free energy is on that same path, which needn't be the lowest by the other methods. These calculations missed their check against measurements. ωB97M-V's barriers are 13 kJ/mol (17%) off on average for molecules in water, and order 49 of 53 clearly different pairs rightly, but its differences are about as far off as the measured ones are large. Against films' etch rates it's 27 kJ/mol (30%) off for Si, Ge and their compounds, and 44 (54%) too low for metals' oxides. It orders only 24 of 35 clear pairs of films rightly, and wrongly makes nitride faster than silica in dilute HF, and Ge slower than Si in H₂O₂.", "In our oxidations by peroxides, ωB97M-V is on average 14 kJ/mol (about 12% of the barrier) above CCSD(T) at 100 highest saddles whose O–O is over 1.7 Å, by up to 49, but on average level with it at 292 shorter ones. So a barrier with a long O–O is probably too high, and its choice between two mechanisms with unlike O–O lengths is unreliable.", "The products' complex is the lowest oxidised form that was found, which may lie further steps beyond the last saddle.", "The etchant's parts start together, and the cost of bringing them together from a dilute bath is left out."], "members": [{"member": "SiH₃–H", "ωB97M-V": 154.0, "PBE0-D3(BJ)": 122.3, "r²SCAN-D4": 88.0, "LC-ωPBE-D3(BJ)": 174.5, "CCSD(T)": 126.2, "ωB97M-V in C-PCM": 160.2}, {"member": "SiH₂(SiH₃)–H", "ωB97M-V": 143.1, "PBE0-D3(BJ)": 112.0, "r²SCAN-D4": 77.5, "LC-ωPBE-D3(BJ)": 161.7, "CCSD(T)": 114.5, "ωB97M-V in C-PCM": 144.7}, {"member": "SiH(SiH₃)₂–H", "ωB97M-V": 144.9, "PBE0-D3(BJ)": 113.6, "r²SCAN-D4": 80.5, "LC-ωPBE-D3(BJ)": 163.7, "ωB97M-V in C-PCM": 153.8}, {"member": "Si(SiH₃)₃–H", "ωB97M-V": 139.4, "PBE0-D3(BJ)": 108.4, "r²SCAN-D4": 75.8, "LC-ωPBE-D3(BJ)": 157.3, "ωB97M-V in C-PCM": 148.9}], "agreement": {"margin": 4.0, "all methods": {"on_each_member's_sign": {"agree": 4, "disagree": 0}, "on_each_pair's_order": {"agree": 4, "disagree": 1, "too_close_to_tell": 1}}, "PBE0-D3(BJ) against ωB97M-V": {"on_each_member's_sign": {"agree": 4, "disagree": 0}, "on_each_pair's_order": {"agree": 4, "disagree": 0, "too_close_to_tell": 2}, "mean_difference": -31.3, "mean_absolute_difference_as_percent_of_the_mean_size": 21.5, "mean_absolute_difference_in_changes_between_members_as_percent_of_their_mean_size": 5.0}, "r²SCAN-D4 against ωB97M-V": {"on_each_member's_sign": {"agree": 4, "disagree": 0}, "on_each_pair's_order": {"agree": 4, "disagree": 0, "too_close_to_tell": 2}, "mean_difference": -64.9, "mean_absolute_difference_as_percent_of_the_mean_size": 44.7, "mean_absolute_difference_in_changes_between_members_as_percent_of_their_mean_size": 18.4}, "LC-ωPBE-D3(BJ) against ωB97M-V": {"on_each_member's_sign": {"agree": 4, "disagree": 0}, "on_each_pair's_order": {"agree": 4, "disagree": 0, "too_close_to_tell": 2}, "mean_difference": 18.9, "mean_absolute_difference_as_percent_of_the_mean_size": 13.0, "mean_absolute_difference_in_changes_between_members_as_percent_of_their_mean_size": 17.5}, "ωB97M-V in C-PCM against ωB97M-V": {"on_each_member's_sign": {"agree": 4, "disagree": 0}, "on_each_pair's_order": {"agree": 4, "disagree": 0, "too_close_to_tell": 2}, "mean_difference": 6.55, "mean_absolute_difference_as_percent_of_the_mean_size": 4.5, "mean_absolute_difference_in_changes_between_members_as_percent_of_their_mean_size": 57.9}, "CCSD(T) against ωB97M-V": {"on_each_member's_sign": {"agree": 2, "disagree": 0}, "on_each_pair's_order": {"agree": 1, "disagree": 0}, "mean_difference": -28.2, "mean_absolute_difference_as_percent_of_the_mean_size": 19.0, "mean_absolute_difference_in_changes_between_members_as_percent_of_their_mean_size": 7.3}}}, {"quantity": "the free energy of the whole reaction with the neutral reagent, between separate molecules with no explicit water at 25 °C, in kJ/mol", "methods_and_checks": ["Each cluster is a free molecule, whose name gives the bond that breaks after a dash, or as atoms 1 and 2 of its SMILES, and one step's rate isn't a film's etch rate. The functionals' values are def2-TZVPD single points by PySCF 2.15.1, in SMD water unless another continuum is named, on B3LYP-D4's structures, which a learned potential proposed, and with B3LYP-D4's vibrations. Any CCSD(T) is Psi4 1.11's DLPNO, with MP2's correction to the basis limit and ωB97M-V's solvation. The separate reactants are the cluster alone, and the etchant with its waters, each at 1 mol/L but for water, which is pure.", "Against eight measured equilibria, ωB97M-V's net reactions are 28 kJ/mol (109%) too favourable for the four in which HF replaces a borate's OH, and 6 (47%) off on average for the rest."], "members": [{"member": "SiH₃–H", "ωB97M-V": -434.8, "PBE0-D3(BJ)": -428.2, "r²SCAN-D4": -422.7, "LC-ωPBE-D3(BJ)": -438.7, "CCSD(T)": -444.8, "ωB97M-V in C-PCM": -431.3}, {"member": "SiH₂(SiH₃)–H", "ωB97M-V": -428.3, "PBE0-D3(BJ)": -421.3, "r²SCAN-D4": -415.6, "LC-ωPBE-D3(BJ)": -432.3, "CCSD(T)": -437.6, "ωB97M-V in C-PCM": -424.9}, {"member": "SiH(SiH₃)₂–H", "ωB97M-V": -421.0, "PBE0-D3(BJ)": -415.0, "r²SCAN-D4": -409.7, "LC-ωPBE-D3(BJ)": -425.1, "CCSD(T)": -429.4, "ωB97M-V in C-PCM": -417.4}, {"member": "Si(SiH₃)₃–H", "ωB97M-V": -414.0, "PBE0-D3(BJ)": -407.8, "r²SCAN-D4": -402.3, "LC-ωPBE-D3(BJ)": -418.0, "CCSD(T)": -421.6, "ωB97M-V in C-PCM": -410.4}], "agreement": {"margin": 4.0, "all methods": {"on_each_member's_sign": {"agree": 4, "disagree": 0}, "on_each_pair's_order": {"agree": 6, "disagree": 0}}, "PBE0-D3(BJ) against ωB97M-V": {"on_each_member's_sign": {"agree": 4, "disagree": 0}, "on_each_pair's_order": {"agree": 6, "disagree": 0}, "mean_difference": 6.45, "mean_absolute_difference_as_percent_of_the_mean_size": 1.5, "mean_absolute_difference_in_changes_between_members_as_percent_of_their_mean_size": 4.9}, "r²SCAN-D4 against ωB97M-V": {"on_each_member's_sign": {"agree": 4, "disagree": 0}, "on_each_pair's_order": {"agree": 6, "disagree": 0}, "mean_difference": 12.0, "mean_absolute_difference_as_percent_of_the_mean_size": 2.8, "mean_absolute_difference_in_changes_between_members_as_percent_of_their_mean_size": 6.6}, "LC-ωPBE-D3(BJ) against ωB97M-V": {"on_each_member's_sign": {"agree": 4, "disagree": 0}, "on_each_pair's_order": {"agree": 6, "disagree": 0}, "mean_difference": -4.0, "mean_absolute_difference_as_percent_of_the_mean_size": 0.9, "mean_absolute_difference_in_changes_between_members_as_percent_of_their_mean_size": 0.9}, "CCSD(T) against ωB97M-V": {"on_each_member's_sign": {"agree": 4, "disagree": 0}, "on_each_pair's_order": {"agree": 6, "disagree": 0}, "mean_difference": -8.83, "mean_absolute_difference_as_percent_of_the_mean_size": 2.1, "mean_absolute_difference_in_changes_between_members_as_percent_of_their_mean_size": 11.6}, "ωB97M-V in C-PCM against ωB97M-V": {"on_each_member's_sign": {"agree": 4, "disagree": 0}, "on_each_pair's_order": {"agree": 6, "disagree": 0}, "mean_difference": 3.53, "mean_absolute_difference_as_percent_of_the_mean_size": 0.8, "mean_absolute_difference_in_changes_between_members_as_percent_of_their_mean_size": 1.0}}}]}